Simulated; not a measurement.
{"formula": "Ho2Al3Si2", "space_group": "C2/m", "property": "orbital make-up of the electronic states", "method": {"name": "r²SCAN, with Löwdin's projections of the states", "program": "our DFT code", "known_error": "In our tests on 61 crystals, our DFT code and VASP agreed within 0.05 eV on a centre and 1 point on a share nine times in ten, but another choice of orbitals often changes a share by 10 to 60% of itself, and typically moves a centre by 0.1 eV, or by 0.3 for an early metal's d and 0.7 for a metal's p."}, "notes": ["Our DFT code projects the states on free atoms' orbitals, made orthogonal by Löwdin's method, and our own script averages over energy, so counts and shares are approximate.", "A shell's centre is the mean energy of the middle 80% of its filled states, over all its element's atoms, and its marks are the means around their 10% and 90% points. Its count includes its share of the bonds, so a formally empty shell has one too.", "Energies are from the Fermi level, and states are counted down to −17 eV. A shell may have gaps between its marks, so its centre is a mean and needn't be a level. Weight in a distant band can pull a mark far out, and the centre too.", "Densities of states are of both spins, and are converged to about 5%, except beside narrow peaks and in dips. Those at the Fermi level are averaged over about 0.1 eV, so beside a steep edge they take in its tail.", "The rest of the states lies in shells that aren't named, such as most elements' outer s, or in no orbital, as between the atoms. Most metals' empty p shells aren't projected on, so their neighbours' counts and shares take in part of that weight.", "The d shell of Ho is wide enough to take in part of the neighbours' states, so its weight in the filled states and at the Fermi level can be too high.", "The remaining notes are on the crystal's structure and ground state.", "Ho is calculated as trivalent, with its 4f electrons held in the core, so their moment and levels are left out. Its PAW file is pslibrary's, regenerated with an added f projector that was set by agreement with VASP."], "structure": {"cell": {"a": 10.084, "b": 4.02, "c": 6.566, "beta": 100.8}, "sites": [["Ho", "4i", 0.3802, 0, 0.6774], ["Al", "2a", 0, 0, 0], ["Al", "4i", 0.3062, 0, 0.1319], ["Si", "4i", 0.0928, 0, 0.6405]], "relaxed_in": "r²SCAN", "starting_structure": "a measured one from the Crystallography Open Database"}, "values": {"filled_shells": {"Ho 5d": {"electrons_per_atom": 2.5, "centre_eV": -2.53, "lower_mark_eV": -7.1, "upper_mark_eV": -0.5}, "Al 3p": {"electrons_per_atom": 2.0, "centre_eV": -3.74, "lower_mark_eV": -8.7, "upper_mark_eV": -1.0}, "Si 3p": {"electrons_per_atom": 2.9, "centre_eV": -3.62, "lower_mark_eV": -7.2, "upper_mark_eV": -1.2}}, "states_at_the_fermi_level_per_eV_per_atom": 0.27, "mean_states_per_eV_per_atom_in_ranges_from_the_fermi_level": {"−1.5 to 0 eV": 0.41, "−0.3 to 0 eV": 0.32, "0 to 0.3 eV": 0.24, "0 to 1.5 eV": 0.34}, "shares_at_the_fermi_level_percent": {"Ho 5d": 46, "Al 3p": 26, "Si 3p": 15, "the rest": 13}, "states_at_the_fermi_level_per_eV_per_atom_of_its_element": {"Ho 5d": 0.43, "Al 3p": 0.16, "Si 3p": 0.15}}, "ground_state": {"method": "r²SCAN", "program": "our DFT code", "energy_above_hull_meV_per_atom": 0, "magnetic_order_without_4f_moments": "none"}, "notes_on_the_results": {"notes": ["Within 1.5 eV of the Fermi level the density of states, per eV and atom and averaged over about 0.1 eV, is highest (0.59) at the upper end of that range. Within 1.5 eV of the Fermi level it is lowest (0.20) at +0.60 eV."]}, "run_times": {"this_property": ["Our DFT code, r²SCAN single point with density of states (7 atoms, 600 k-points, 3,240-point k-mesh for the density of states): 22 s on 16 vCPUs (AMD EPYC)."]}}